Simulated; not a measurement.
{"material": "amorphous Al₂Sn₂O₇ on monolayer WSe₂", "family": "amorphous insulators on monolayer channels", "design": {"channel": "WSe2", "host": "Sn", "guest": "Al", "share": 0.5, "nitrogen": 0}, "what": "one periodic stack of amorphous Al₂Sn₂O₇ and monolayer WSe₂, with two interfaces", "formula": "Al24Sn24W12H8O88Se24", "method": "A stack is periodic, with one perfect trigonal prismatic sheet of 12 formula units between the two faces of a film of the insulator. The film was melted and quenched alone by the learned potential PET-MAD, with every mass set to 25 u, and four hydrogens on each face, which extra anions balance (two H₂O in an oxide). Restraints kept it within 21 Å, the anions apart, and each hydrogen on an anion near its face. That potential, with D3's dispersion, laid the sheet on the film and set the stack's height. Then r²SCAN+rVV10 relaxed its atoms for up to about eight steps at Γ, and r²SCAN at one other k-point lined up the sheet and the film's middle by the potentials at their atoms. The insulator's edges are medians over 6 cells of the glass alone, which PET-MAD quenched and r²SCAN relaxed. They are from PBE0 with 1/ε∞ of exact exchange, in one snapshot of PET-MAD's zero-point and 300 K vibrations. The sheet is cut from the 2H crystal, as r²SCAN+rVV10 relaxes that. Its edges are the free sheet's in HSE06, each moved as spin–orbit coupling moves r²SCAN's. The code is our DFT code, but for the crystal, the spin–orbit shifts and the glass's ε∞, which are VASP's.", "check_against_measurements": {"summary": "This method failed its check, against 20 barriers for holes by photoemission on MoS₂ and WS₂ of one or more layers. A change of insulator was 1.31 eV off (root mean square), where 0.5 was allowed and predicting no change gives 1.28. The values were 1.0 eV off, and the worst, one each of TiO₂ and ZnO, 2.5 eV. Three changes of channel on silica were 0.95 eV off, against 0.57. Six conduction edges by internal photoemission were from 0.4 eV too low to 1.4 eV too high. These figures are from before hydrogen was tethered to the anions in the melt. The channel's gap, which the barrier for electrons subtracts, is unchecked, as are the density, the permittivity and the bonds.", "properties": {}}, "caveats": ["The barriers rest on the dipoles of the film's faces, which the potential and the assumed amount of hydrogen set, and the standard errors leave that out. The potential feels no long-range field, and nothing keeps a film unpolarised. So a stack's barriers are for the film's middle, between faces whose own can differ by 2 eV. An insulator that is grown on a sheet may meet it quite differently, and its screening of the sheet's gap isn't included.", "A stack has a gap if r²SCAN gives it over 0.3 eV at its one k-point. The others are averaged in, and the mean is unsound if they are the majority.", "By our own rule, a cell is partly crystallised if its cations' strongest Bragg peak is over half a perfect crystal's. Glassy ones have 0.15 to 0.4 of it, and some lie between.", "The hybrid's gaps of these glasses can miss those of real films by about 2 eV either way. Silica's is 9.9 eV against a measured 8.9 (Afanas'ev and Stesmans, 2000).", "The quick quench leaves defects in some films, such as molecules of water, or silicon with under four anions."], "this_stack": {"electron_barrier_ev": -1.212, "hole_barrier_ev": 3.788, "r2scan_gap_at_one_k_point_ev": 0.539}, "mean_of_all_stacks": {"electron_barrier_ev": -1.092, "hole_barrier_ev": 3.667, "percent_with_a_gap": 81.25}, "partly_crystallised": false, "strongest_bragg_peak_of_the_cations": 0.24, "closest_pair_across_without_hydrogen": {"atoms": "Se–O", "angstrom": 2.89}, "hydrogens_on_no_anion": 0, "quench_ps": 13.8, "structure_from_learned_potential": {"lattice_angstrom": [[11.424, 0.0, 0.0], [-5.712, 9.894, 0.0], [0.0, 0.0, 26.949]], "sites_fractional": [["W", 0.1544, 0.6533, 0.0583], ["Se", 0.8202, 0.3186, 0.9966], ["Se", 0.8215, 0.3198, 0.1202], ["W", 0.3207, 0.9854, 0.0596], ["Se", 0.9874, 0.6532, 0.9966], ["Se", 0.9873, 0.6533, 0.12], ["W", 0.1552, 0.1536, 0.0588], ["Se", 0.8199, 0.8194, 0.9973], ["Se", 0.8223, 0.8214, 0.1191], ["W", 0.3209, 0.4861, 0.0582], ["Se", 0.9888, 0.1526, 0.9966], ["Se", 0.988, 0.1535, 0.1202], ["W", 0.487, 0.8194, 0.0587], ["Se", 0.1542, 0.486, 0.9965], ["Se", 0.1537, 0.4858, 0.1193], ["W", 0.4874, 0.3191, 0.0586], ["Se", 0.156, 0.9873, 0.9974], ["Se", 0.1538, 0.9866, 0.1208], ["W", 0.6536, 0.6529, 0.0588], ["Se", 0.3219, 0.3193, 0.9966], ["Se", 0.3216, 0.3205, 0.1204], ["W", 0.8215, 0.9875, 0.0582], ["Se", 0.4882, 0.6533, 0.9967], ["Se", 0.4865, 0.6523, 0.1201], ["W", 0.6545, 0.1523, 0.0589], ["Se", 0.3212, 0.8204, 0.997], ["Se", 0.3202, 0.8182, 0.1208], ["W", 0.8211, 0.4857, 0.0583], ["Se", 0.4868, 0.1511, 0.998], ["Se", 0.4881, 0.1534, 0.1208], ["W", 0.9888, 0.8207, 0.0582], ["Se", 0.6541, 0.4865, 0.9971], ["Se", 0.6543, 0.4855, 0.1198], ["W", 0.9872, 0.3188, 0.0581], ["Se", 0.6541, 0.9863, 0.9968], ["Se", 0.6547, 0.9857, 0.1205], ["O", 0.2972, 0.6518, 0.5923], ["O", 0.3681, 0.7368, 0.4276], ["O", 0.9332, 0.5238, 0.5399], ["O", 0.8846, 0.9415, 0.6741], ["O", 0.3447, 0.2077, 0.6001], ["O", 0.2106, 0.5468, 0.7507], ["Sn", 0.1069, 0.5204, 0.5647], ["Al", 0.0617, 0.508, 0.7863], ["O", 0.2652, 0.9859, 0.2653], ["O", 0.566, 0.2962, 0.7976], ["Al", 0.9553, 0.3235, 0.4284], ["O", 0.1636, 0.4381, 0.5122], ["O", 0.996, 0.757, 0.6999], ["O", 0.7683, 0.5719, 0.7468], ["Al", 0.8359, 0.9409, 0.6086], ["O", 0.3875, 0.5629, 0.4806], ["Sn", 0.9103, 0.6926, 0.5583], ["O", 0.0788, 0.7605, 0.5961], ["O", 0.6446, 0.3753, 0.5793], ["O", 0.6455, 0.7696, 0.4766], ["O", 0.2514, 0.0034, 0.3635], ["O", 0.8914, 0.385, 0.7779], ["O", 0.3439, 0.3149, 0.842], ["O", 0.1144, 0.0501, 0.4395], ["O", 0.6306, 0.9995, 0.4278], ["O", 0.2073, 0.6814, 0.5089], ["Al", 0.048, 0.6755, 0.6528], ["O", 0.5956, 0.1414, 0.5452], ["Sn", 0.9509, 0.0203, 0.3989], ["Sn", 0.3107, 0.165, 0.4188], ["O", 0.1712, 0.1744, 0.6668], ["O", 0.5298, 0.3031, 0.9037], ["Al", 0.1659, 0.5279, 0.2975], ["O", 0.061, 0.0963, 0.8399], ["Sn", 0.6886, 0.6491, 0.3692], ["O", 0.4976, 0.8708, 0.515], ["O", 0.186, 0.1878, 0.242], ["O", 0.5609, 0.5178, 0.3167], ["Sn", 0.8156, 0.7201, 0.6755], ["Sn", 0.1485, 0.2084, 0.5958], ["Sn", 0.6932, 0.5738, 0.2639], ["O", 0.7727, 0.859, 0.8264], ["O", 0.7953, 0.747, 0.3051], ["O", 0.4179, 0.7292, 0.6932], ["O", 0.0116, 0.9951, 0.3273], ["Al", 0.9902, 0.2077, 0.8307], ["Sn", 0.7294, 0.6832, 0.7976], ["O", 0.2476, 0.2375, 0.3543], ["Sn", 0.2298, 0.1353, 0.7958], ["O", 0.4927, 0.2163, 0.3874], ["Sn", 0.6724, 0.0698, 0.3619], ["O", 0.113, 0.6871, 0.7756], ["Sn", 0.3903, 0.2655, 0.6716], ["O", 0.1069, 0.3912, 0.8226], ["O", 0.8224, 0.3558, 0.69], ["O", 0.2863, 0.3328, 0.4361], ["Al", 0.8375, 0.2285, 0.7388], ["O", 0.6326, 0.546, 0.8466], ["O", 0.5937, 0.3389, 0.6807], ["O", 0.7972, 0.9951, 0.3463], ["O", 0.8856, 0.189, 0.8797], ["O", 0.6773, 0.6637, 0.2048], ["O", 0.6584, 0.1642, 0.7493], ["O", 0.976, 0.8857, 0.9062], ["O", 0.7787, 0.4647, 0.2547], ["O", 0.8173, 0.3033, 0.6035], ["O", 0.0129, 0.2229, 0.3952], ["O", 0.939, 0.7756, 0.8119], ["Al", 0.9397, 0.9151, 0.8467], ["Sn", 0.4797, 0.2446, 0.5395], ["O", 0.9865, 0.037, 0.5744], ["O", 0.8882, 0.9975, 0.4713], ["Al", 0.2795, 0.3788, 0.4982], ["Al", 0.5847, 0.9903, 0.5655], ["O", 0.4383, 0.4012, 0.5261], ["Al", 0.7331, 0.3864, 0.6355], ["O", 0.9382, 0.2191, 0.6884], ["Al", 0.0434, 0.0371, 0.5048], ["Al", 0.5435, 0.8399, 0.4552], ["Sn", 0.8131, 0.3813, 0.3152], ["O", 0.6705, 0.7163, 0.7209], ["O", 0.8393, 0.5735, 0.6383], ["O", 0.2455, 0.7064, 0.3188], ["O", 0.0842, 0.9815, 0.7541], ["Sn", 0.397, 0.6958, 0.3587], ["Sn", 0.2022, 0.0989, 0.3027], ["O", 0.7588, 0.643, 0.5078], ["Sn", 0.4646, 0.0789, 0.7732], ["Sn", 0.5639, 0.5693, 0.4896], ["O", 0.8002, 0.767, 0.604], ["Sn", 0.472, 0.5971, 0.7088], ["O", 0.0474, 0.5217, 0.6381], ["O", 0.9047, 0.1381, 0.7733], ["O", 0.175, 0.209, 0.5229], ["Al", 0.822, 0.8129, 0.4754], ["O", 0.7746, 0.5012, 0.3618], ["O", 0.2244, 0.5179, 0.2399], ["Sn", 0.659, 0.3643, 0.4137], ["O", 0.8008, 0.2929, 0.3916], ["O", 0.127, 0.4643, 0.4198], ["Sn", 0.7755, 0.3229, 0.5324], ["O", 0.424, 0.5201, 0.775], ["O", 0.3594, 0.1515, 0.7321], ["O", 0.9988, 0.4303, 0.3091], ["Al", 0.2744, 0.7309, 0.7384], ["O", 0.652, 0.3504, 0.4856], ["O", 0.4086, 0.4472, 0.6629], ["Al", 0.3449, 0.7839, 0.5466], ["O", 0.577, 0.739, 0.3776], ["Sn", 0.0132, 0.1011, 0.7167], ["Al", 0.0469, 0.8004, 0.7622], ["O", 0.843, 0.8001, 0.409], ["O", 0.7095, 0.9728, 0.5935], ["O", 0.4869, 0.908, 0.3343], ["O", 0.6852, 0.184, 0.3051], ["Al", 0.8509, 0.9215, 0.2989], ["O", 0.2171, 0.7575, 0.6798], ["O", 0.8856, 0.2879, 0.4866], ["O", 0.4235, 0.9026, 0.599], ["Al", 0.2478, 0.4278, 0.782], ["Al", 0.243, 0.5835, 0.4651], ["O", 0.5992, 0.5101, 0.4237], ["O", 0.3936, 0.8875, 0.7624], ["O", 0.2703, 0.4968, 0.3406], ["O", 0.3239, 0.0477, 0.8245], ["O", 0.079, 0.3375, 0.6036], ["Al", 0.1945, 0.3518, 0.3858], ["Sn", 0.7122, 0.3775, 0.7459], ["O", 0.9756, 0.8552, 0.5111], ["O", 0.1843, 0.2609, 0.7578], ["Al", 0.9524, 0.3409, 0.6445], ["O", 0.8249, 0.9396, 0.2372], ["Al", 0.3473, 0.7678, 0.642], ["Al", 0.5286, 0.3743, 0.8473], ["O", 0.3598, 0.1286, 0.4867], ["Sn", 0.3176, 0.9103, 0.3202], ["H", 0.1738, 0.5064, 0.2101], ["H", 0.719, 0.7598, 0.2132], ["H", 0.874, 0.0247, 0.2204], ["H", 0.2067, 0.2792, 0.2491], ["H", 0.3042, 0.2859, 0.8747], ["H", 0.8068, 0.1014, 0.8835], ["H", 0.603, 0.2869, 0.9099], ["H", 0.9563, 0.7945, 0.9108]]}, "structure_after_r2scan": {"lattice_angstrom": [[11.424, 0.0, 0.0], [-5.712, 9.894, 0.0], [0.0, 0.0, 26.949]], "sites_fractional": [["W", 0.0944, 0.6499, 0.0651], ["Se", 0.7604, 0.3154, 0.003], ["Se", 0.7613, 0.3164, 0.1268], ["W", 0.2614, 0.983, 0.0662], ["Se", 0.9282, 0.6498, 0.0027], ["Se", 0.9271, 0.6502, 0.1268], ["W", 0.095, 0.1494, 0.0653], ["Se", 0.7602, 0.8159, 0.0028], ["Se", 0.7624, 0.818, 0.1249], ["W", 0.2619, 0.4835, 0.0647], ["Se", 0.9292, 0.1498, 0.0027], ["Se", 0.9278, 0.1496, 0.1269], ["W", 0.4277, 0.8154, 0.0651], ["Se", 0.0945, 0.4832, 0.0029], ["Se", 0.0941, 0.4825, 0.1263], ["W", 0.4278, 0.3149, 0.0651], ["Se", 0.0974, 0.9844, 0.0034], ["Se", 0.0937, 0.9828, 0.1277], ["W", 0.594, 0.649, 0.0648], ["Se", 0.2615, 0.3158, 0.003], ["Se", 0.2617, 0.317, 0.1268], ["W", 0.7616, 0.9842, 0.0643], ["Se", 0.428, 0.6498, 0.0027], ["Se", 0.4285, 0.6492, 0.127], ["W", 0.5934, 0.1494, 0.0652], ["Se", 0.2612, 0.817, 0.0035], ["Se", 0.2613, 0.815, 0.1275], ["W", 0.7613, 0.4828, 0.0647], ["Se", 0.4257, 0.1474, 0.0035], ["Se", 0.4282, 0.1498, 0.128], ["W", 0.9293, 0.8175, 0.0644], ["Se", 0.5939, 0.4823, 0.0029], ["Se", 0.5946, 0.4819, 0.1264], ["W", 0.9275, 0.3156, 0.0647], ["Se", 0.5935, 0.9831, 0.0029], ["Se", 0.5949, 0.9828, 0.1268], ["O", 0.3124, 0.6544, 0.5905], ["O", 0.3914, 0.7372, 0.4254], ["O", 0.9502, 0.5265, 0.538], ["O", 0.9009, 0.9415, 0.6721], ["O", 0.3617, 0.2054, 0.5976], ["O", 0.2264, 0.5483, 0.7476], ["Sn", 0.123, 0.5208, 0.5628], ["Al", 0.0778, 0.5079, 0.7843], ["O", 0.2796, 0.9852, 0.2634], ["O", 0.5813, 0.2913, 0.7951], ["Al", 0.9731, 0.3253, 0.4271], ["O", 0.1833, 0.4401, 0.5114], ["O", 0.0107, 0.7564, 0.6985], ["O", 0.7865, 0.5696, 0.7448], ["Al", 0.8527, 0.9426, 0.6067], ["O", 0.4053, 0.5643, 0.48], ["Sn", 0.9273, 0.6948, 0.5561], ["O", 0.0952, 0.7638, 0.5943], ["O", 0.6621, 0.3772, 0.5776], ["O", 0.6622, 0.7714, 0.4724], ["O", 0.2709, 0.0054, 0.3617], ["O", 0.9076, 0.3839, 0.7756], ["O", 0.3637, 0.3061, 0.8415], ["O", 0.1325, 0.0518, 0.4376], ["O", 0.645, 0.0027, 0.4264], ["O", 0.225, 0.6834, 0.5066], ["Al", 0.0645, 0.6773, 0.6509], ["O", 0.612, 0.1426, 0.5433], ["Sn", 0.9695, 0.0228, 0.3965], ["Sn", 0.3285, 0.1667, 0.4162], ["O", 0.1868, 0.1732, 0.6644], ["O", 0.5497, 0.292, 0.9017], ["Al", 0.1828, 0.5282, 0.2973], ["O", 0.0729, 0.092, 0.837], ["Sn", 0.7114, 0.6465, 0.3659], ["O", 0.5145, 0.872, 0.5144], ["O", 0.2105, 0.1939, 0.241], ["O", 0.5852, 0.5043, 0.3169], ["Sn", 0.8329, 0.7215, 0.6725], ["Sn", 0.1645, 0.2096, 0.594], ["Sn", 0.6996, 0.5766, 0.2587], ["O", 0.7796, 0.8551, 0.8152], ["O", 0.8113, 0.7477, 0.3015], ["O", 0.435, 0.7287, 0.6904], ["O", 0.0247, 0.9957, 0.3243], ["Al", 0.0078, 0.209, 0.8291], ["Sn", 0.7418, 0.6759, 0.7948], ["O", 0.2619, 0.2362, 0.3533], ["Sn", 0.2442, 0.1326, 0.7946], ["O", 0.5117, 0.2185, 0.3859], ["Sn", 0.6923, 0.0793, 0.3611], ["O", 0.1281, 0.6873, 0.7739], ["Sn", 0.4062, 0.262, 0.669], ["O", 0.1245, 0.3917, 0.8189], ["O", 0.8402, 0.3584, 0.6875], ["O", 0.3063, 0.3355, 0.4348], ["Al", 0.8539, 0.2268, 0.7371], ["O", 0.6498, 0.5394, 0.844], ["O", 0.61, 0.3388, 0.6788], ["O", 0.8153, 0.002, 0.3464], ["O", 0.9056, 0.2011, 0.8764], ["O", 0.6336, 0.6606, 0.2128], ["O", 0.6747, 0.1623, 0.7459], ["O", 0.9407, 0.8898, 0.9061], ["O", 0.7968, 0.4772, 0.2521], ["O", 0.8345, 0.3042, 0.6014], ["O", 0.0325, 0.2257, 0.3946], ["O", 0.953, 0.7769, 0.811], ["Al", 0.9407, 0.9131, 0.8434], ["Sn", 0.4983, 0.2477, 0.5373], ["O", 0.0028, 0.0387, 0.5722], ["O", 0.9059, 0.9989, 0.4691], ["Al", 0.2979, 0.3799, 0.4969], ["Al", 0.6007, 0.992, 0.5645], ["O", 0.4579, 0.4037, 0.5244], ["Al", 0.7502, 0.3881, 0.6337], ["O", 0.9553, 0.2198, 0.6864], ["Al", 0.0608, 0.0385, 0.5025], ["Al", 0.5613, 0.8454, 0.4545], ["Sn", 0.8293, 0.391, 0.3112], ["O", 0.6831, 0.708, 0.7159], ["O", 0.8559, 0.5757, 0.6357], ["O", 0.2679, 0.7097, 0.3164], ["O", 0.1001, 0.981, 0.7515], ["Sn", 0.42, 0.7008, 0.3557], ["Sn", 0.2172, 0.0992, 0.3006], ["O", 0.7748, 0.6468, 0.5065], ["Sn", 0.4815, 0.0783, 0.7712], ["Sn", 0.5813, 0.5716, 0.4869], ["O", 0.8183, 0.7695, 0.6014], ["Sn", 0.4855, 0.5938, 0.7047], ["O", 0.0633, 0.5236, 0.6357], ["O", 0.9234, 0.139, 0.7713], ["O", 0.1931, 0.2097, 0.5213], ["Al", 0.8394, 0.815, 0.4727], ["O", 0.8026, 0.5069, 0.3634], ["O", 0.2363, 0.5025, 0.2412], ["Sn", 0.6785, 0.3653, 0.4121], ["O", 0.8159, 0.2901, 0.3922], ["O", 0.1443, 0.4664, 0.4193], ["Sn", 0.7929, 0.3236, 0.5307], ["O", 0.4393, 0.5179, 0.7711], ["O", 0.3757, 0.1487, 0.7293], ["O", 0.0151, 0.4392, 0.3103], ["Al", 0.2893, 0.7316, 0.7368], ["O", 0.6722, 0.3541, 0.484], ["O", 0.4226, 0.4426, 0.6595], ["Al", 0.3601, 0.7865, 0.545], ["O", 0.5999, 0.7382, 0.3685], ["Sn", 0.03, 0.101, 0.715], ["Al", 0.0608, 0.8003, 0.7614], ["O", 0.8615, 0.8013, 0.4065], ["O", 0.7254, 0.9738, 0.5921], ["O", 0.5066, 0.9159, 0.3338], ["O", 0.7038, 0.1931, 0.3038], ["Al", 0.8599, 0.9221, 0.2978], ["O", 0.2331, 0.7583, 0.678], ["O", 0.9081, 0.2921, 0.4865], ["O", 0.4396, 0.905, 0.5977], ["Al", 0.2631, 0.4279, 0.778], ["Al", 0.2625, 0.5859, 0.4633], ["O", 0.6191, 0.5118, 0.422], ["O", 0.4134, 0.8879, 0.7592], ["O", 0.2885, 0.4997, 0.3409], ["O", 0.3358, 0.0403, 0.8208], ["O", 0.0964, 0.3393, 0.6024], ["Al", 0.2135, 0.3543, 0.3846], ["Sn", 0.7285, 0.3751, 0.7439], ["O", 0.9936, 0.8567, 0.5089], ["O", 0.2027, 0.26, 0.7556], ["Al", 0.9686, 0.3427, 0.6431], ["O", 0.8125, 0.9365, 0.2391], ["Al", 0.3637, 0.7696, 0.6405], ["Al", 0.5483, 0.367, 0.8471], ["O", 0.3806, 0.1326, 0.484], ["Sn", 0.3363, 0.9125, 0.3174], ["H", 0.1901, 0.4976, 0.2108], ["H", 0.6886, 0.7587, 0.2187], ["H", 0.8285, 0.0178, 0.2228], ["H", 0.2285, 0.2851, 0.2475], ["H", 0.3263, 0.279, 0.8747], ["H", 0.847, 0.1205, 0.8944], ["H", 0.6317, 0.3062, 0.9169], ["H", 0.8829, 0.8006, 0.9189]]}, "definitions": "The barrier for holes is the channel's valence edge less the insulator's, and that for electrons is the insulator's conduction edge less the channel's. By our own rule, the glass's valence edge passes over one filled level for every 20 anions, which in oxides usually puts it 0.2 to 0.7 eV under the highest, and with nitrogen can put it further. Its conduction edge passes over up to as many empty levels that are spread over fewer than ten atoms.", "run_times": ["r²SCAN and HSE06 on the channel in our DFT code, 2 runs (3 to 12 atoms): 24 to 45 s each on 16 vCPUs (AMD EPYC, Intel Xeon).", "melt, quench and vibrations of the glass with PET-MAD, 6 runs (121 atoms): 2,527 to 3,013 s each on 4 vCPUs (AMD EPYC).", "r²SCAN relaxation of the glass in our DFT code, 6 runs (121 atoms): 102 to 208 s each on 16 vCPUs (AMD EPYC, Intel Xeon).", "levels of the glass in our DFT code, once with HSE06 and twice with dielectric-dependent PBE0, 6 runs (121 atoms): 276 to 430 s each on 16 vCPUs (AMD EPYC, Intel Xeon).", "melt and quench of the film with PET-MAD, 16 runs (144 atoms): 839 to 2,381 s each on 4 vCPUs (AMD EPYC, Intel Xeon).", "relaxation of the sheet on the film with PET-MAD and D3, 16 runs (180 atoms): 289 to 838 s each on 4 vCPUs (AMD EPYC, Intel Xeon).", "r²SCAN+rVV10 relaxation of the stack in our DFT code, 16 runs (180 atoms): 81 to 252 s each on 16 vCPUs (AMD EPYC, Intel Xeon)."]}